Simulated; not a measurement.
{"formula": "FeNi5Al2", "space_group": "Pbam", "property": "electric field gradients and quadrupole couplings", "method": {"name": "r²SCAN", "program": "our DFT code", "known_error": "In our tests on 74 crystals, none a known magnet or with a U, 83 quadrupole couplings lay typically 10% from the measured ones, but small ones can be far off, and in four salts with nearly degenerate d orbitals Fe's Mössbauer splittings were mostly 1.6 to 3 times too large."}, "notes": ["The gradients are for atoms at rest. Vzz is the tensor's principal value of largest size. A coupling is the size of eQVzz/h, for the isotope's tabulated quadrupole moment Q (Stone, IAEA, INDC(NDS)-0833, 2021). A site's number counts its element's sites in the structure's order.", "The gradients are those of the magnetic state, whose order, uneven filling of the orbitals or slight distortion can give a site a gradient or an asymmetry that the structure's symmetry forbids. Where it makes a site's atoms differ, the largest is given. An NQR line leaves out the hyperfine field of that order, which would split it.", "The remaining notes are on the crystal's structure and ground state.", "r²SCAN puts the magnetic metals Cr, Fe and Co too low in energy beside many of their compounds, so one that has been made can seem unstable, most of all where that element is among its competing phases.", "r²SCAN can give a metal moments that are too large, or that the real one lacks, and can choose the wrong order."], "caution": "Some of these results are doubtful; see the notes after them.", "values": {"sites": {"Fe": {"Vzz_1e21_V_per_m2": -1.92, "asymmetry": 0.44}, "Ni1": {"Vzz_1e21_V_per_m2": -3.77, "asymmetry": 0.36, "isotope": "61Ni", "quadrupole_coupling_size_MHz": 14.8, "highest_NQR_line_MHz": 7.54}, "Ni2": {"Vzz_1e21_V_per_m2": -2.52, "asymmetry": 0.53, "isotope": "61Ni", "quadrupole_coupling_size_MHz": 9.89, "highest_NQR_line_MHz": 5.17}, "Ni3": {"Vzz_1e21_V_per_m2": 2.3, "asymmetry": 0.85, "isotope": "61Ni", "quadrupole_coupling_size_MHz": 9.01, "highest_NQR_line_MHz": 5.02}, "Al": {"Vzz_1e21_V_per_m2": -0.27, "asymmetry": 0.31, "Vzz_axis": "along c", "isotope": "27Al", "quadrupole_coupling_size_MHz": 0.973, "highest_NQR_line_MHz": 0.286}}}, "structure": {"cell": {"a": 4.976, "b": 9.944, "c": 3.628}, "sites": [["Fe", "2a", 0, 0, 0], ["Ni", "2c", 0, 0.5, 0], ["Ni", "4g", 0.036, 0.2471, 0], ["Ni", "4h", 0.22, 0.8831, 0.5], ["Al", "4h", 0.2107, 0.6355, 0.5]], "relaxed_in": "r²SCAN", "starting_structure": "a calculated one from the Alexandria database"}, "ground_state": {"method": "r²SCAN", "program": "our DFT code", "energy_above_hull_meV_per_atom": 17, "magnetic_order": "ferromagnetic"}, "notes_on_the_results": {"notes": ["By Löwdin's projections, Al's p orbital along the axis of Vzz holds 0.88 electrons, and the two across it 0.85 each on average. These counts move charge from anions to cations, so they compare only between sites with like neighbours, and to about 0.03 electron. In our tests an imbalance of under 0.2 electron followed the gradient poorly.", "The gradient at Ni1, Ni2 and Ni3 is less sure than the known error says. In our repeats of gradients over 0.3 × 10²¹ V/m² that passed our other checks, our DFT code's and VASP's sizes differed by over a quarter at 17 of 48 sites of Ni and 12 of 44 of Ir, against 4% of all others.", "At Fe, Ni1, Ni2 and Ni3, a coarser mesh of k-points may change the gradient by up to a quarter, or by 0.04 × 10²¹ V/m² where it is small.", "Where the asymmetry is near 1, Vzz's sign and axis say little."]}, "run_times": {"this_property": ["Our DFT code, r²SCAN single point with electric field gradients, 2 runs (16 atoms, spin-polarised): 72 s (512 k-points) and 2.4 min (1,080 k-points) on 16 vCPUs (AMD EPYC).", "Our DFT code, r²SCAN single point (16 atoms, 512 k-points, spin-polarised): 79 s on 16 vCPUs (AMD EPYC).", "Together these used 78 vCPU-minutes."]}}